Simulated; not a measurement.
{"material": "amorphous SiO₂/largely crystalline HfO₂ with an oxide layer of 75% Nb and 25% Ge", "family": "dipole layers between amorphous silica and largely crystalline hafnia", "design": {"dopant": "Ge", "codopant": "Nb", "share": 75}, "added_cations_1e14_per_cm2": {"Ge": 1.81, "Nb": 5.44}, "method": "Learned potentials made this structure. NEP89 quenched the two films, and PET-MAD relaxed them, and then, with every mass set to 25 u, melted the middle of the stack at 5000 K, held it at 3200 K for 4.5 ps, cooled it to 1400 K in 9 ps and then to 100 K, and relaxed it. r²SCAN at 500 eV (PAW, Γ point, dipole correction) then relaxed it for up to 12 steps, towards 0.12 eV/Å. Atoms tagged 0 stayed where the potentials put them, and those tagged 2 moved as one body. The undoped stacks' and crystalline oxides' values were calculated beforehand in the DFT code, with the same PAW files. A threshold shift is the vacuum step of a blank, which is the same stack with a layer of HfO₂, less this stack's.", "check_against_measurements": "This method missed its check: for six elements, differences between mean shifts were 0.32 V off, where 0.25 was allowed and predicting no change gives 0.44. That supports a large change's direction, and not its size. The other quantities are unchecked. No measured shift was compared for Ge. No measured shift was compared for Nb.", "limits": "There is no silicon channel, gate metal or fixed charge, and the layer was put at the interface by hand. The potentials have no explicit long-range electrostatics. PET-MAD's energies favour large dipoles more than r²SCAN's do, so it probably exaggerates differences between layers. The slab's free faces can set its gap. The melt's height is fixed by an assumed volume for each oxide, which the added thickness mostly repeats.", "note": "This is one small glass. Its step scatters from glass to glass by 0.6 to 1.2 V, depending on the layer, so only the mean of many is a prediction. A state's shares are as the DFT code divides it among the atoms, and another division would give other shares.", "zero_of_the_shifts": "The blank only adds HfO₂ to HfO₂, which should shift nothing, yet its vacuum step lies 0.26 ± 0.05 V from that of the stack with no layer, for an unknown cause. So the zero of these shifts is unsure by about that much, and those from the blank were mostly more negative than the measured ones. This layer's mean shift is negative from the blank and positive from the stack with no layer, so the calculation doesn't show which way it moves a threshold.", "threshold_shift_of_all_cells_V": {"mean": -0.16, "standard_error": 0.061, "cells": 126, "mean_from_the_stack_with_no_layer": 0.1}, "r2SCAN": {"vacuum_step_hafnia_less_silica_eV": -1.092, "slab_gap_eV": 3.472, "highest_filled_state_shares": {"O": 0.95, "Si": 0.0, "Hf": 0.04, "Nb": 0.01, "Ge": 0.0}, "lowest_empty_state_shares": {"O": 0.33, "Si": 0.0, "Hf": 0.06, "Nb": 0.61, "Ge": 0.0}, "threshold_shift_V": -0.835, "largest_force_left_eV_per_angstrom": 0.106, "dopants": {"Ge": {"effective_coordination_number": 3.94, "oxygen_bond_angstrom": 1.748, "share_of_its_oxygens_on_Si": 0.12, "share_of_its_oxygens_on_Hf": 0.38}, "Nb": {"effective_coordination_number": 4.85, "oxygen_bond_angstrom": 1.918, "share_of_its_oxygens_on_Si": 0.19, "share_of_its_oxygens_on_Hf": 0.58}}, "Si_O_Si_bridges": 44, "oxygens_on_one_Si": 8, "O_O_bonds": 0}, "structure_from_the_learned_potentials": {"cell_angstrom": [10.5, 10.5, 30.0], "elements": "O O O O Si O O Si Si Si O O Si O O O O Si Si O O O O O Si Si O Si O O O O O Si Si Si O Si Si Si Si O O O O O O Si O O O O O O O O O O Si Si Si O O Si O O Si O O O Si O O O O O Hf O O Hf O O O O Hf O O O O O O O Hf O Hf O Hf O O Hf O O Hf Hf Hf Hf O Hf Hf O O Hf O O Hf O O O O O O Hf Hf O Hf O O O O O Hf Hf Hf O O Hf O Hf O O Hf O O O O O Nb O O O Ge O O O Nb O Nb Nb O O O Nb O O Ge O O Nb O O O", "tags": "101101000001100010010001011001010111111110001101100101011110111010010001211112222122122111112211122211121112211212122121211121121212222212211222111111111111111111111111111", "positions_angstrom": [[2.263, 6.531, 10.586], [8.428, 9.501, 7.575], [1.344, 2.631, 9.709], [0.057, 7.343, 14.829], [6.46, 1.243, 6.099], [6.939, 6.511, 11.831], [7.334, 5.438, 5.816], [0.918, 10.482, 6.613], [5.293, 10.36, 8.343], [8.407, 6.592, 6.274], [3.147, 2.494, 6.182], [8.936, 4.918, 12.555], [6.364, 7.868, 11.153], [2.041, 4.934, 6.152], [6.105, 4.55, 8.065], [6.341, 0.931, 7.691], [5.123, 10.381, 9.934], [0.314, 2.493, 8.426], [7.405, 8.448, 8.271], [1.905, 9.813, 10.191], [0.814, 1.424, 7.335], [8.409, 8.034, 5.444], [5.873, 8.886, 7.882], [4.645, 5.265, 10.156], [0.693, 5.272, 7.02], [5.147, 10.357, 11.562], [5.541, 1.347, 12.055], [3.574, 0.929, 6.227], [9.287, 2.164, 8.819], [5.358, 2.757, 9.81], [3.861, 0.274, 7.703], [3.648, 10.077, 12.126], [2.281, 0.068, 5.715], [0.52, 9.457, 9.425], [9.494, 7.031, 16.021], [10.01, 4.241, 11.582], [5.327, 7.663, 14.452], [0.822, 6.488, 9.798], [9.076, 1.473, 10.245], [7.305, 5.084, 12.565], [2.099, 10.261, 11.727], [7.872, 6.982, 7.766], [10.147, 10.115, 5.664], [5.003, 0.852, 5.429], [6.23, 9.238, 12.04], [0.095, 7.947, 9.868], [0.218, 3.897, 7.684], [6.316, 2.366, 11.065], [3.278, 3.11, 11.711], [9.927, 5.966, 6.249], [1.153, 6.205, 8.247], [4.747, 7.636, 10.85], [7.592, 0.254, 5.438], [1.123, 9.398, 12.703], [3.555, 4.084, 8.192], [7.517, 1.364, 10.559], [3.918, 5.706, 12.512], [6.778, 3.767, 11.725], [1.766, 2.706, 11.284], [6.264, 4.364, 6.434], [3.813, 6.325, 10.984], [9.912, 0.049, 10.064], [10.334, 5.323, 10.388], [4.898, 4.13, 9.106], [9.562, 2.69, 11.246], [6.743, 2.852, 5.984], [3.355, 4.049, 6.567], [1.002, 3.887, 12.165], [0.94, 9.397, 7.817], [4.732, 4.597, 5.878], [8.635, 9.6, 5.966], [7.318, 8.276, 9.892], [4.602, 9.604, 22.756], [4.153, 8.221, 17.086], [0.699, 7.879, 20.762], [9.044, 9.592, 18.986], [10.093, 4.664, 18.297], [7.371, 0.858, 24.516], [2.073, 9.602, 22.55], [0.831, 2.605, 24.138], [7.371, 7.86, 24.527], [5.687, 5.748, 19.442], [7.371, 4.353, 24.522], [4.928, 4.358, 24.564], [4.581, 1.044, 19.334], [4.928, 7.852, 24.567], [4.607, 2.607, 22.751], [8.56, 7.962, 20.894], [8.497, 0.885, 20.934], [8.048, 4.361, 20.941], [3.216, 4.392, 20.85], [0.821, 0.788, 20.346], [6.076, 2.605, 24.144], [9.85, 9.604, 22.759], [2.467, 2.489, 16.857], [6.891, 2.876, 16.211], [7.36, 2.488, 20.505], [4.929, 0.857, 24.567], [7.322, 6.113, 22.567], [6.075, 9.604, 24.148], [3.25, 6.13, 18.843], [3.029, 2.54, 18.971], [7.33, 9.724, 20.321], [0.826, 6.105, 24.14], [1.69, 2.508, 20.524], [2.041, 9.647, 20.409], [3.833, 9.646, 19.293], [3.488, 7.855, 23.035], [6.071, 6.106, 24.148], [8.723, 6.244, 19.085], [1.071, 9.144, 18.654], [8.735, 7.856, 23.049], [2.467, 7.332, 13.966], [7.321, 9.606, 22.562], [7.275, 6.278, 20.475], [4.605, 6.107, 22.748], [10.183, 4.359, 24.569], [0.625, 4.192, 20.154], [2.124, 7.858, 24.514], [5.654, 2.941, 19.496], [9.851, 6.108, 22.754], [1.915, 6.095, 20.39], [4.62, 7.722, 19.102], [9.865, 8.052, 17.248], [3.491, 4.356, 23.032], [6.06, 8.075, 20.569], [0.656, 6.34, 18.774], [2.078, 2.607, 22.55], [2.835, 9.721, 15.167], [2.124, 4.352, 24.507], [4.272, 4.373, 18.992], [3.493, 0.855, 23.033], [8.739, 4.357, 23.047], [10.184, 0.856, 24.567], [9.854, 2.609, 22.755], [0.83, 9.602, 24.14], [3.241, 7.734, 20.842], [8.741, 0.856, 23.044], [2.124, 0.853, 24.504], [1.143, 1.009, 17.391], [5.695, 4.385, 15.632], [2.075, 6.111, 22.554], [10.182, 7.853, 24.571], [7.326, 2.611, 22.561], [1.042, 3.718, 17.376], [8.922, 0.715, 16.68], [7.67, 1.774, 17.428], [8.027, 7.592, 15.554], [2.365, 2.761, 14.796], [4.204, 3.728, 17.055], [4.036, 6.681, 14.042], [3.266, 0.943, 20.948], [8.559, 2.932, 18.652], [6.642, 0.642, 18.488], [3.427, 3.653, 13.588], [6.723, 5.059, 14.045], [6.317, 7.915, 16.269], [9.922, 7.842, 19.325], [9.487, 5.519, 16.558], [0.241, 9.822, 15.573], [4.964, 2.993, 14.102], [10.443, 10.133, 17.385], [5.905, 6.059, 16.623], [5.827, 9.797, 15.843], [4.141, 9.836, 16.346], [3.95, 0.872, 17.198], [6.504, 8.266, 18.107], [1.333, 8.749, 14.443], [3.824, 5.155, 14.901], [5.966, 0.704, 20.787], [1.535, 1.256, 11.934]]}, "structure_after_r2SCAN": {"cell_angstrom": [10.5, 10.5, 30.0], "elements": "O O O O Si O O Si Si Si O O Si O O O O Si Si O O O O O Si Si O Si O O O O O Si Si Si O Si Si Si Si O O O O O O Si O O O O O O O O O O Si Si Si O O Si O O Si O O O Si O O O O O Hf O O Hf O O O O Hf O O O O O O O Hf O Hf O Hf O O Hf O O Hf Hf Hf Hf O Hf Hf O O Hf O O Hf O O O O O O Hf Hf O Hf O O O O O Hf Hf Hf O O Hf O Hf O O Hf O O O O O Nb O O O Ge O O O Nb O Nb Nb O O O Nb O O Ge O O Nb O O O", "tags": "101101000001100010010001011001010111111110001101100101011110111010010001211112222122122111112211122211121112211212122121211121121212222212211222111111111111111111111111111", "positions_angstrom": [[2.277, 6.575, 10.564], [8.428, 9.501, 7.575], [1.348, 2.651, 9.72], [0.149, 7.573, 15.032], [6.46, 1.243, 6.099], [6.934, 6.518, 11.814], [7.334, 5.438, 5.816], [0.918, 10.482, 6.613], [5.293, 10.36, 8.343], [8.407, 6.592, 6.274], [3.147, 2.494, 6.182], [8.931, 4.932, 12.537], [6.382, 7.88, 11.132], [2.041, 4.934, 6.152], [6.105, 4.55, 8.065], [6.341, 0.931, 7.691], [5.132, 10.396, 9.933], [0.314, 2.493, 8.426], [7.405, 8.448, 8.271], [1.884, 9.806, 10.227], [0.814, 1.424, 7.335], [8.409, 8.034, 5.444], [5.873, 8.886, 7.882], [4.622, 5.241, 10.182], [0.693, 5.272, 7.02], [5.15, 10.359, 11.562], [5.529, 1.352, 12.064], [3.574, 0.929, 6.227], [9.287, 2.164, 8.819], [5.356, 2.759, 9.815], [3.861, 0.274, 7.703], [3.657, 10.049, 12.123], [2.281, 0.068, 5.715], [0.514, 9.46, 9.432], [9.589, 7.298, 16.235], [10.011, 4.244, 11.576], [5.384, 7.736, 14.498], [0.831, 6.5, 9.796], [9.071, 1.481, 10.248], [7.303, 5.099, 12.564], [2.104, 10.277, 11.754], [7.872, 6.982, 7.766], [10.147, 10.115, 5.664], [5.003, 0.852, 5.429], [6.232, 9.235, 12.034], [0.085, 7.949, 9.862], [0.218, 3.897, 7.684], [6.307, 2.376, 11.078], [3.29, 3.193, 11.775], [9.927, 5.966, 6.249], [1.153, 6.205, 8.247], [4.786, 7.652, 10.746], [7.592, 0.254, 5.438], [1.141, 9.478, 12.793], [3.555, 4.084, 8.192], [7.511, 1.378, 10.566], [3.905, 5.862, 12.522], [6.762, 3.778, 11.74], [1.804, 2.748, 11.298], [6.264, 4.364, 6.434], [3.828, 6.368, 10.961], [9.903, 0.052, 10.059], [10.359, 5.329, 10.39], [4.898, 4.13, 9.106], [9.551, 2.7, 11.242], [6.743, 2.852, 5.984], [3.355, 4.049, 6.567], [0.986, 3.89, 12.178], [0.94, 9.397, 7.817], [4.732, 4.597, 5.878], [8.635, 9.6, 5.966], [7.355, 8.301, 9.89], [4.756, 10.004, 22.941], [4.166, 8.518, 17.242], [0.85, 8.244, 20.964], [9.147, 9.926, 19.15], [10.22, 4.978, 18.546], [7.525, 1.258, 24.701], [2.227, 10.002, 22.735], [0.985, 3.004, 24.323], [7.524, 8.26, 24.712], [5.793, 6.096, 19.672], [7.524, 4.753, 24.707], [5.081, 4.758, 24.749], [4.73, 1.376, 19.479], [5.081, 8.252, 24.752], [4.76, 3.006, 22.936], [8.716, 8.349, 21.095], [8.656, 1.317, 21.113], [8.182, 4.763, 21.123], [3.394, 4.741, 21.002], [0.992, 1.163, 20.517], [6.23, 3.005, 24.33], [10.003, 10.004, 22.944], [2.559, 2.768, 17.011], [6.945, 3.1, 16.382], [7.484, 2.898, 20.692], [5.083, 1.257, 24.752], [7.476, 6.513, 22.752], [6.228, 10.004, 24.333], [3.38, 6.461, 18.988], [3.2, 2.862, 19.123], [7.509, 10.148, 20.534], [0.98, 6.505, 24.326], [1.881, 2.875, 20.7], [2.179, 10.012, 20.58], [3.953, 9.999, 19.454], [3.642, 8.254, 23.22], [6.224, 6.505, 24.333], [8.856, 6.616, 19.292], [1.161, 9.471, 18.848], [8.889, 8.256, 23.234], [2.525, 7.52, 14.13], [7.474, 10.006, 22.748], [7.397, 6.68, 20.65], [4.759, 6.507, 22.933], [10.337, 4.758, 24.754], [0.79, 4.558, 20.387], [2.278, 8.258, 24.699], [5.855, 3.278, 19.504], [10.005, 6.508, 22.94], [2.081, 6.452, 20.568], [4.74, 8.063, 19.22], [9.971, 8.354, 17.432], [3.645, 4.756, 23.218], [6.235, 8.515, 20.632], [0.788, 6.675, 18.986], [2.231, 3.007, 22.735], [2.897, 9.977, 15.263], [2.278, 4.752, 24.692], [4.418, 4.712, 19.101], [3.647, 1.255, 23.218], [8.893, 4.757, 23.232], [10.338, 1.256, 24.752], [10.007, 3.008, 22.94], [0.983, 10.002, 24.325], [3.4, 8.093, 21.014], [8.895, 1.256, 23.23], [2.278, 1.253, 24.689], [1.315, 1.235, 17.509], [5.72, 4.539, 15.697], [2.229, 6.511, 22.739], [10.336, 8.253, 24.756], [7.48, 3.01, 22.746], [1.14, 3.96, 17.648], [9.104, 1.126, 16.902], [7.777, 2.097, 17.642], [8.119, 7.785, 15.71], [2.345, 2.96, 14.943], [4.256, 4.019, 17.163], [4.062, 6.807, 14.054], [3.438, 1.322, 21.124], [8.665, 3.284, 18.85], [6.785, 0.869, 18.648], [3.432, 3.729, 13.675], [6.733, 5.104, 14.048], [6.356, 8.069, 16.309], [10.063, 8.193, 19.531], [9.613, 5.798, 16.807], [0.298, 10.076, 15.687], [4.949, 3.04, 14.213], [10.551, 10.415, 17.502], [5.926, 6.2, 16.686], [5.86, 9.941, 15.874], [4.205, 10.101, 16.45], [4.092, 1.154, 17.304], [6.551, 8.367, 18.124], [1.404, 8.96, 14.579], [3.864, 5.272, 14.905], [6.118, 1.135, 20.957], [1.598, 1.291, 11.935]]}, "run_times": ["melt and quench of 2 cells with the learned potential PET-MAD, 64 runs (171 atoms): 3,231 to 6,951 s each on 4 vCPUs (AMD EPYC).", "r²SCAN relaxation, 127 runs (171 atoms): 97 to 907 s each on 16 vCPUs (AMD EPYC, Intel Xeon).", "HSE06 single point, 4 runs (171 atoms): 388 to 1,281 s each on 16 vCPUs (AMD EPYC, Intel Xeon)."]}